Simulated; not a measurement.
{"formula": "LaYNi10", "space_group": "Pmmm", "property": "magnetocrystalline anisotropy and orbital moments", "method": {"name": "r²SCAN with spin–orbit coupling, in the projected form, by second variation, summed by tetrahedra, without the spins' canting", "program": "dft", "known_error": "On 20 ferromagnetic metals in our tests, given their measured structures and orders, it had the measured easy direction for 16 and the anisotropy constant within a factor of two for 10, but another order can reverse its sign. r²SCAN has no unique form for spins that can tilt. On 60 random magnets with small cells, in the DFT code but with smearing, older PAW data and coarser k-meshes, the spin–orbit part in its multicollinear form, which we trust less, differed from the projected form's by a median of 21%, and had the other sign for 6."}, "notes": ["The anisotropy field is 2K/M, the magnetic hardness is √(K/μ₀M²), and the bound on the energy product is for a coercivity as large as that field.", "The anisotropy is for 0 K, and includes the dipolar energy. We haven't tested the orbital moments against measurements.", "An element's sites are numbered as they come in the structure.", "The remaining notes are on the crystal's structure and ground state.", "r²SCAN can give a metal moments that are too large, or that the real one lacks, and can choose the wrong order."], "values": {"anisotropy_constant_MJ_per_m3": 0.14, "anisotropy_energy_meV_per_magnetic_atom": 0.014, "easy_axis": "a", "hard_axis": "b", "direction_is_clear_of_the_k_point_error": true, "anisotropy_field_T": 1.3, "magnetic_hardness_parameter": 1.57, "bound_on_the_energy_product_kJ_per_m3": 14, "spin_magnetisation_T": 0.26, "orbital_moments_μB": {"spins along a": {"La": -0.006, "Y": -0.004, "Ni1": 0.036, "Ni2": 0.036, "Ni3": 0.025, "Ni4": 0.023, "Ni5": 0.037}, "spins along c": {"La": -0.007, "Y": -0.005, "Ni1": 0.036, "Ni2": 0.035, "Ni3": 0.031, "Ni4": 0.029, "Ni5": 0.033}}}, "structure": {"cell": {"a": 3.924, "b": 4.9, "c": 8.498}, "sites": [["La", "1a", 0, 0, 0], ["Y", "1g", 0, 0.5, 0.5], ["Ni", "1d", 0.5, 0, 0.5], ["Ni", "1f", 0.5, 0.5, 0], ["Ni", "2q", 0, 0, 0.3367], ["Ni", "2r", 0, 0.5, 0.1707], ["Ni", "4v", 0.5, 0.2538, 0.2562]], "relaxed_in": "r²SCAN", "starting_structure": "a calculated one from the Materials Project"}, "ground_state": {"method": "r²SCAN", "program": "dft", "energy_above_hull_meV_per_atom": 2, "magnetic_order": "ferromagnetic"}, "notes_on_the_results": {"notes": ["Spin–orbit coupling is added to the collinear state by second variation. In r²SCAN the spin moments within atomic spheres are La −0.08, Y −0.07, Ni1 0.53, Ni2 0.48, Ni3 0.41, Ni4 0.39, Ni5 0.50 μB.", "The easiest direction is a. Spins along c cost 0.0140 meV per magnetic atom more, and along b, the hardest, 0.0154. The barrier between the first two is K = 0.137 MJ/m³, to within about 0.039 from the k-points and how they are summed.", "In meV per magnetic atom, the energy along c less that along a is made of +0.0210 from spin–orbit coupling in second variation with smearing, −0.0079 from removing the smearing and +0.0009 from the dipolar fields between the atoms (without a sample's shape). Half the change in each element's spin–orbit energy is La −0.0004, Y −0.0005, Ni +0.0222. That splits what two elements cause together equally between them, and would add up to the first part if second order were exact.", "Orbital moments are means over a site's atoms, projected on orthogonalised (Löwdin) atomic orbitals, in second variation, and positive where parallel to the atom's spin.", "The dipolar part is summed over the spin density of the run without spin–orbit coupling. It leaves out each atom's field on itself, taking an atom to be all the points that lie nearest to it. With touching spheres as the atoms, it would be +0.0010 meV per magnetic atom, in place of +0.0009.", "In its projected form, r²SCAN sees the spin density only along the direction that is being tested, so a tilt of the spins away from that direction has no exchange field. Symmetry lets the spins cant when they lie along some of these directions. The projected form leaves out the energy of that canting, which can exceed the whole anisotropy, and reverse its sign.", "The finest k-mesh has 2,048 points. The directions' energies are summed on it by tetrahedra, which have no smearing but converge more slowly with the k-mesh. The density, the spin and orbital moments and the elements' shares have a Gaussian smearing of 0.1 eV. The PAW data and the cutoff, of 528 eV, are the defaults of the DFT code."]}, "run_times": {"this_property": ["r²SCAN single point (12 atoms, 256 k-points, spin-polarised): 21 s on 8 vCPUs (Intel Xeon).", "NumPy and SciPy, dipolar sum over the spin density: 4 s on 8 vCPUs (Intel Xeon).", "r²SCAN single point with force-theorem magnetic anisotropy, continued from the converged state (12 atoms, 256 k-points, 2,048-point k-mesh for the non-self-consistent bands, spin-polarised): 2.6 min on 8 vCPUs (Intel Xeon).", "Together these used 24 vCPU-minutes."]}}